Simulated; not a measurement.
{"formula": "LiSr2Al(CN2)4", "space_group": "C2/c", "property": "surface energy and band edges", "of": {"face": "(1 1 -1)", "termination": "2 Sr, with N at 0.29 Å beneath it as cut"}, "method": {"name": "r²SCAN on a slab, with HSE06 for the band edges that are marked so", "program": "dft", "known_error": "In our tests on ten faces, ionisation energies were on average 0.4 eV off in HSE06 and 0.8 in r²SCAN, and up to 1.1 and 1.7 too low (MgO), and seven faces' affinities 0.3 and 0.4 eV off on average, and up to 0.9 and 1.2; the surface energy is untested."}, "notes": ["The band edges are the crystal's own, and leave out the face's states in the gap.", "The cut breaks 10.5 Sr–N (2.66 to 2.72 Å) bonds per nm², besides 5.3 Sr–N (3.23 to 3.25 Å) contacts, for the two new faces together.", "The slab is bare and stoichiometric. A learned potential (PET-OMat) chose its cut and starting positions, from which r²SCAN relaxed it, with its middle held. A reconstruction may have been missed.", "The remaining notes are on the crystal's structure and ground state.", "The gap in r²SCAN is typically 20 to 30% too narrow, by our tests."], "caution": "Some of these results are doubtful; see the notes after them.", "structure": {"cell": {"a": 7.242, "b": 19.869, "c": 7.246, "beta": 119.51}, "sites": [["Li", "4e", 0, 0.1315, 0.25], ["Sr", "4e", 0, 0.6262, 0.25], ["Sr", "4e", 0, 0.8745, 0.25], ["Al", "4e", 0, 0.3669, 0.25], ["C", "8f", 0.1253, 0.2511, 0.1241], ["C", "8f", 0.233, 0.4774, 0.4813], ["N", "8f", 0.1203, 0.3136, 0.1287], ["N", "8f", 0.134, 0.1907, 0.1157], ["N", "8f", 0.219, 0.4145, 0.4678], ["N", "8f", 0.2514, 0.4626, -0.0009]], "relaxed_in": "r²SCAN", "starting_structure": "a calculated one from the Materials Cloud three-dimensional crystals database, as copied in the data set Massive Atomic Diversity", "slab": {"atoms": 96, "thickness_A": 17.9, "surface_cell": {"a": 7.3, "b": 10.57, "gamma": 80.1}}}, "values": {"surface_energy_J_per_m2": 0.58, "ionisation_energy_eV": 5.08, "electron_affinity_eV": 1.09, "ionisation_energy_hse06_eV": 5.61, "electron_affinity_hse06_eV": 0.77, "gap_at_face_eV": 3.66, "filled_surface_states_above_valence_top_eV": 0.24, "empty_surface_states_below_conduction_bottom_eV": 0.1, "tensile_surface_stress_averaged_over_directions_N_per_m": -0.9, "outer_atoms_move_out_from_slab_middle_A": {"Sr": -0.42}}, "ground_state": {"method": "r²SCAN", "program": "dft", "energy_above_hull_meV_per_atom": 7, "magnetic_order": "none"}, "notes_on_the_results": {"notes": ["The lowest of the face's empty states lies only 1.19 eV under the vacuum level, and so may reach well outside the face.", "Another cut of this face gives 0.53 J/m²."]}, "run_times": {"this_property": ["The learned potential PET-OMat, first guess at the structure, which DFT may not use (32 atoms): 9 s on 4 vCPUs (AMD EPYC).", "The learned potential PET-OMat, screening and relaxations of candidate slabs, 4 runs: from 4.8 min (at most 128 atoms, 1 face) to 31 min (at most 128 atoms, 14 faces) on 16 vCPUs (AMD EPYC), summing to 49 min.", "r²SCAN relaxation in a fixed cell, 8 runs (6 k-points, cell with vacuum): from 18 s (64 atoms, 6 steps) to 2.1 min (96 atoms, 7 steps) on 16 vCPUs, summing to 8.8 min.", "r²SCAN single point, 12 runs (cell with vacuum): from 11 s (64 atoms, 6 k-points) to 83 s (96 atoms, 6 k-points) on 16 vCPUs, summing to 6.0 min.", "r²SCAN single point, 3 runs (32 atoms): from 22 s to 40 s (both of those: 24 k-points) on 4 vCPUs (Intel Xeon), summing to 1.7 min.", "r²SCAN single point with band energies, 4 runs (96 atoms, 6 k-points, bands at 17 k-points, cell with vacuum): 85 s to 2.0 min each on 16 vCPUs (Intel Xeon), summing to 6.8 min.", "r²SCAN single point with band energies, 2 runs (32 atoms, bands at 1 k-point): 24 s (12 k-points) and 32 s (3×3×3 k-mesh) on 4 vCPUs (Intel Xeon).", "HSE06 single point with band energies (32 atoms, 12 k-points, bands at 1 k-point): 27 s on 16 vCPUs (Intel Xeon).", "HSE06 single point, 4 runs (64 atoms, 4 k-points, cell with vacuum): 31 s to 2.6 min each on 16 vCPUs, summing to 7.0 min.", "Together these used 21 vCPU-hours.", "These runs were for 4 cuts of its faces together."]}}